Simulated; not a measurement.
{"formula": "Nb4FeP", "space_group": "P4/mcc", "property": "surface energy and work function", "of": {"face": "(1 1 0)", "termination": "half a plane of Nb, with Nb at 1.41 Å beneath it as cut"}, "method": {"name": "r²SCAN on a slab", "program": "dft", "known_error": "In our r²SCAN tests on four faces of Fe and Ni, work functions were 0.25 to 1.0 eV too low, and Fe's mean surface energy matched measurement; other magnets' are untested."}, "notes": ["The slab was started in the crystal's magnetic order, and no other was tried at the face.", "The surface stress is rough: in our test on one face of a metal, it went from 0.8 to 1.9 N/m with the mesh and the thickness.", "The moments are sizes, for each element's outermost atoms, however deep those lie. Each is within a sphere whose radius is about 0.4 of its atom's shortest bond, so a change in that bond at the face changes the value by that alone.", "The cut leaves half of one plane on each side, and a face that ends in a whole plane can have very different values.", "The cut breaks 45.9 Nb–Nb (2.83 to 3.27 Å) and 18.4 Nb–P (2.63 Å) bonds per nm², for the two new faces together.", "The slab is bare and stoichiometric. A learned potential (PET-OMat) chose its cut and starting positions, from which r²SCAN relaxed it. A reconstruction may have been missed, and no other thickness was tried.", "The remaining notes are on the crystal's structure and ground state.", "r²SCAN puts the magnetic metals Cr, Fe and Co too low in energy beside many of their compounds, so one that has been made can seem unstable, most of all where that element is among its competing phases.", "r²SCAN can give a metal moments that are too large, or that the real one lacks, and can choose the wrong order."], "values": {"surface_energy_J_per_m2": 2.61, "work_function_eV": 3.52, "tensile_surface_stress_averaged_over_directions_N_per_m": 0.6, "outer_atoms_move_out_from_slab_middle_A": {"Nb": -0.35}, "moment_within_spheres_of_topmost_atoms_μB": {"Fe": 0.51}, "their_moment_within_spheres_in_the_crystal_μB": {"Fe": 1.83}}, "structure": {"cell": {"a": 6.168, "c": 4.992}, "sites": [["Nb", "8m", 0.1622, 0.3378, 0], ["Fe", "2a", 0, 0, 0.25], ["P", "2c", 0.5, 0.5, 0.25]], "relaxed_in": "r²SCAN", "starting_structure": "a calculated one from the Materials Project", "slab": {"atoms": 36, "thickness_A": 13.1, "surface_cell": {"a": 4.99, "b": 8.72, "gamma": 90.0}}}, "ground_state": {"method": "r²SCAN", "program": "dft", "energy_above_hull_meV_per_atom": 131, "magnetic_order": "ferromagnetic"}, "notes_on_the_results": {"notes": ["Another cut of this face gives 2.55 J/m², as the mean of its two sides.", "Another cut of this face gives 2.72 J/m², as the mean of its two sides."]}, "run_times": {"this_property": ["The learned potential PET-OMat, first guess at the structure, which DFT may not use (12 atoms): 7 s on 4 vCPUs (AMD EPYC).", "The learned potential PET-OMat, screening and relaxations of candidate slabs, 4 runs: from 66 s (at most 96 atoms, 1 face) to 2.2 min (at most 96 atoms, 12 faces) on 16 vCPUs (AMD EPYC), summing to 6.5 min.", "r²SCAN relaxation in a fixed cell, 2 runs (spin-polarised, cell with vacuum): 2.0 min (48 atoms, 24 k-points, 5 steps) and 3.5 min (36 atoms, 36 k-points, 7 steps) on 16 vCPUs (AMD EPYC).", "r²SCAN single point, 2 runs (spin-polarised): 5 s (24 atoms, 605 k-points) and 7 s (48 atoms, 55 k-points, cell with vacuum) on one H100 GPU.", "r²SCAN single point, 2 runs (spin-polarised): 53 s (12 atoms, 1,053 k-points) and 4.2 min (36 atoms, 81 k-points, cell with vacuum) on 4 vCPUs.", "r²SCAN relaxation in a fixed cell, 4 runs (spin-polarised, cell with vacuum): from 1.9 min (36 atoms, 40 k-points, 7 steps) to 14 min (72 atoms, 18 k-points, 10 steps) on 16 vCPUs (AMD EPYC), summing to 26 min.", "r²SCAN single point, 6 runs (spin-polarised): from 58 s (12 atoms, 1,155 k-points) to 10 min (72 atoms, 45 k-points, cell with vacuum) on 16 vCPUs (AMD EPYC), summing to 21 min.", "Together these used 16 vCPU-hours and 12 s of an H100.", "These runs were for 6 cuts of its faces together."]}}